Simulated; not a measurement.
{"material": "amorphous In₆₂Ga₃₈ oxide", "family": "amorphous oxide semiconductors", "design": {"base": "In", "second": "Ga", "second_percent": 38, "third": null, "third_percent": 0, "fourth": null, "fourth_percent": 0}, "nominal_atomic_percent": {"Ga": 15.2, "In": 24.8, "O": 60.0}, "method": "One cell of this glass, which learned potentials quenched from the melt and DFT then relaxed. One cell's values scatter about the glass's. Springs kept the hot anions from pairing. So fast a quench leaves more disorder than a real glass has, and the composition may really crystallise or unmix. VASP then calculated the cells in r²SCAN+rVV10 at one k-point, without spin. A cell counts as relaxed if no force is over 0.15 eV/Å. A learned potential proposes how the ions follow a strain or a field, and directions in which it slides are pinned. That can leave one cell's modulus a fifth too high. The moduli are Voigt's averages, an upper bound. Neighbours are counted within 1.32 times the cation's usual distance to its three nearest anions, and their means are over the cations. The mean bond length averages each kind of bond's median. The formation energy is from the elements' crystals and molecules, whose runs had their own cutoff and k-meshes, with no correction. The electrons' responses are plain r²SCAN's. ε∞ is from our DFT code, by perturbation theory on a 3×3×3 mesh, with the cells as VASP had relaxed them. The ions' part of κ is VASP's, with Born charges from a finite field at one k-point. The spectrum is VASP's, of independent electrons on a 3×3×3 mesh, with the empty bands raised by HSE06's shift. Tauc's line is fitted where α is 30,000 to 200,000 per cm, and no gap is given where it ends well below the cells' lowest transitions. The index is at 633 nm, from our DFT code's ε∞, with that spectrum's dispersion.", "check_against_measurements": {"summary": "Against measurements on dense films and bulk glasses of oxides and oxynitrides, this method's mean error, and its root-mean-square error in a change, were: density 1% low and 5% (45 cases); Young's modulus 18% low and 21% (29 cases); index 1% high and 3% (34 cases); dielectric constant κ 3% low and 37% (76 cases); Tauc gap 13% low and 23% (31 cases, and 1 with no value). Over amorphous materials of all sorts, they were 1% high and 2% for 50 bond lengths, and 1% high and 13% for 53 coordination numbers. No formation energy or thermal conductivity was compared. Those cases had ε∞ from VASP's finite field at one k-point, so the index and κ with our DFT code's ε∞ haven't been compared with measurements.", "properties": {"density": {"bar": "met", "least_change_taken_as_resolved": "12%"}, "Young's modulus": {"bar": "missed, with an error in a change of 21% (23% among films), against a bar of 11% and 64% for predicting no change", "least_change_taken_as_resolved": "26%"}, "refractive index": {"bar": "missed, with an error in a change of 4.1% among films, against a bar of 3.5% and 19% for predicting no change", "least_change_taken_as_resolved": "7%"}, "dielectric constant κ": {"bar": "missed, with an error in a change of 37% (45% among films), against a bar of 15% and 90% for predicting no change", "least_change_taken_as_resolved": "57%"}, "mean bond length": {"bar": "missed, with an error in a change of 2.7% among films, against a bar of 2% and 22% for predicting no change", "least_change_taken_as_resolved": "4%"}, "mean coordination number": {"bar": "missed, with an error in a change of 13% (15% among films), against a bar of 10% and 69% for predicting no change", "least_change_taken_as_resolved": "17%"}}}, "atoms_in_the_cell": {"Ga": 15, "In": 25, "O": 60}, "density_g_per_cm3": 6.301, "youngs_modulus_gpa": 108.31, "mean_coordination": 5.225, "mean_bond_length_angstrom": 2.069, "formation_energy_ev_per_atom": -1.851, "static_dielectric_constant": 14.053, "refractive_index": 2.105, "bulk_modulus_gpa": 87.153, "shear_modulus_gpa": 41.887, "electronic_dielectric_constant": 4.203, "hse06_gap_between_levels_at_gamma_ev": 2.539, "failures": [], "structure_from_the_learned_potential": {"cubic_cell_side_angstrom": 10.909, "positions_angstrom": {"Ga": [[6.62, 0.424, 8.879], [8.654, 0.935, 3.533], [8.326, 3.97, 5.259], [2.669, 3.268, 6.083], [7.905, 6.108, 8.082], [8.444, 7.943, 1.628], [9.072, 3.255, 1.977], [10.664, 3.897, 7.799], [7.864, 0.049, 0.575], [2.259, 5.152, 8.779], [1.643, 2.961, 0.031], [2.68, 9.703, 2.638], [10.192, 5.056, 10.621], [10.303, 5.761, 3.275], [10.584, 0.664, 8.354]], "In": [[8.221, 3.062, 9.161], [2.536, 1.836, 2.646], [7.005, 5.113, 0.414], [5.958, 1.489, 6.054], [4.759, 10.549, 0.115], [1.861, 6.797, 5.991], [7.723, 7.103, 4.818], [8.784, 9.601, 7.04], [10.863, 1.81, 5.223], [2.494, 10.48, 5.762], [5.983, 7.842, 10.043], [2.637, 8.273, 8.783], [1.012, 10.667, 0.353], [5.22, 8.986, 6.706], [9.738, 8.357, 9.882], [3.883, 5.189, 0.736], [5.089, 7.14, 2.896], [5.055, 5.911, 6.664], [1.471, 7.356, 0.763], [5.498, 10.744, 3.451], [5.827, 3.371, 3.089], [2.505, 4.93, 3.475], [2.956, 1.189, 8.361], [5.06, 3.297, 9.077], [10.679, 9.069, 3.947]], "O": [[5.458, 6.603, 0.788], [4.584, 1.773, 3.243], [7.711, 1.259, 10.107], [6.929, 4.833, 9.161], [4.139, 2.41, 6.91], [4.859, 0.968, 9.404], [6.252, 10.775, 1.545], [4.639, 5.055, 2.988], [5.344, 3.768, 0.234], [5.65, 7.386, 5.122], [1.386, 6.715, 8.008], [8.865, 5.461, 4.334], [1.032, 8.852, 10.171], [0.822, 4.302, 9.99], [1.709, 1.456, 6.472], [6.632, 3.22, 5.037], [1.212, 0.619, 9.359], [1.071, 9.127, 2.017], [7.194, 0.444, 4.49], [0.888, 5.958, 4.326], [4.312, 9.057, 2.985], [10.503, 6.779, 0.14], [7.465, 4.223, 2.268], [1.824, 3.033, 4.342], [7.114, 7.785, 2.873], [4.684, 10.646, 5.445], [9.072, 9.525, 0.835], [4.067, 8.748, 10.234], [9.495, 10.218, 8.966], [2.703, 6.252, 10.274], [1.421, 8.738, 5.203], [9.506, 5.058, 8.682], [8.848, 7.711, 8.113], [2.556, 3.721, 1.567], [3.31, 5.078, 5.527], [3.207, 10.078, 7.695], [6.672, 9.826, 10.083], [10.14, 0.296, 6.604], [8.832, 3.877, 0.118], [9.792, 3.402, 6.251], [3.027, 0.038, 1.206], [4.111, 4.988, 8.284], [1.506, 4.103, 7.34], [0.882, 1.693, 1.141], [6.685, 2.22, 7.927], [6.139, 7.378, 8.017], [9.033, 8.62, 5.256], [2.816, 6.627, 2.156], [8.586, 1.395, 1.757], [9.886, 7.502, 2.745], [9.248, 2.705, 3.894], [7.325, 5.499, 6.406], [7.914, 7.106, 0.013], [6.772, 10.419, 7.235], [2.955, 2.903, 9.645], [10.474, 4.545, 1.921], [10.292, 0.193, 3.855], [2.203, 0.126, 3.798], [10.124, 2.387, 8.742], [3.644, 7.611, 6.91]]}}, "structure_relaxed_by_dft": {"cubic_cell_side_angstrom": 10.872, "positions_angstrom": {"Ga": [[6.599, 0.449, 8.847], [8.623, 0.912, 3.506], [8.249, 3.945, 5.183], [2.658, 3.227, 6.084], [7.834, 6.111, 8.032], [8.477, 7.951, 1.59], [9.078, 3.22, 1.946], [10.596, 3.977, 7.727], [7.851, 0.044, 0.53], [2.248, 5.096, 8.792], [1.585, 2.877, 0.008], [2.66, 9.675, 2.62], [10.186, 5.042, 10.67], [10.283, 5.745, 3.266], [10.59, 0.719, 8.311]], "In": [[8.215, 3.082, 9.086], [2.485, 1.802, 2.64], [7.012, 5.103, 0.423], [5.927, 1.489, 6.012], [4.714, 10.524, 0.162], [1.852, 6.726, 6.01], [7.692, 7.107, 4.763], [8.75, 9.622, 6.998], [10.824, 1.833, 5.194], [2.479, 10.43, 5.78], [5.986, 7.829, 10.027], [2.652, 8.211, 8.787], [0.815, 10.611, 0.41], [5.206, 8.936, 6.683], [9.771, 8.292, 9.756], [3.867, 5.13, 0.737], [5.082, 7.097, 2.859], [5.04, 5.855, 6.625], [1.486, 7.343, 0.779], [5.489, 10.667, 3.45], [5.81, 3.286, 2.924], [2.525, 4.887, 3.471], [2.954, 1.169, 8.375], [5.064, 3.292, 9.077], [10.662, 9.041, 3.975]], "O": [[5.449, 6.55, 0.768], [4.545, 1.724, 3.218], [7.733, 1.283, 10.04], [6.872, 4.817, 9.145], [4.132, 2.379, 6.898], [4.848, 0.986, 9.414], [6.242, 10.778, 1.545], [4.646, 5.001, 2.966], [5.362, 3.701, 0.309], [5.619, 7.378, 5.079], [1.355, 6.687, 8.023], [8.855, 5.469, 4.347], [1.042, 8.83, 10.136], [0.821, 4.293, 9.968], [1.685, 1.437, 6.516], [6.577, 3.172, 4.926], [1.202, 0.69, 9.425], [1.042, 9.074, 2.035], [7.183, 0.404, 4.494], [0.908, 5.919, 4.319], [4.307, 9.018, 2.897], [10.466, 6.785, 0.174], [7.486, 4.236, 2.284], [1.794, 2.994, 4.348], [7.099, 7.804, 2.815], [4.653, 10.587, 5.429], [9.142, 9.54, 0.8], [4.07, 8.716, 10.235], [9.518, 10.195, 8.919], [2.705, 6.236, 10.264], [1.406, 8.683, 5.251], [9.443, 5.092, 8.662], [8.827, 7.701, 8.01], [2.527, 3.669, 1.559], [3.318, 5.03, 5.51], [3.199, 10.027, 7.713], [6.671, 9.811, 10.063], [10.098, 0.342, 6.565], [8.807, 3.853, 0.106], [9.702, 3.401, 6.224], [2.934, 0.057, 1.184], [4.099, 4.967, 8.276], [1.489, 4.128, 7.286], [0.765, 1.694, 1.183], [6.665, 2.232, 7.877], [6.125, 7.348, 7.998], [8.97, 8.641, 5.215], [2.824, 6.599, 2.17], [8.542, 1.389, 1.732], [9.857, 7.487, 2.764], [9.231, 2.694, 3.859], [7.246, 5.451, 6.362], [7.916, 7.106, 10.855], [6.732, 10.387, 7.213], [2.946, 2.929, 9.615], [10.469, 4.546, 1.885], [10.278, 0.194, 3.819], [2.182, 0.105, 3.819], [10.129, 2.44, 8.699], [3.635, 7.555, 6.904]]}}, "run_times": ["r²SCAN response to a field in our DFT code, 4 runs (100 atoms): 26 to 28 s each on one H100."]}